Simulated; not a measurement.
{"formula": "BaRh2BiSb", "space_group": "P2_1/m", "property": "plasma frequency and Fermi velocity", "method": {"name": "r²SCAN", "program": "The DFT code and BoltzTraP2 26.3.1", "known_error": "In our tests on 28 metals, its plasma frequencies missed the measured ones by 13% in the median and were mostly too high, most of all in the magnets Fe and FeSn, at 1.7 and 2.6 times the measured."}, "notes": ["BoltzTraP2 interpolated the bands from 1720 irreducible k-points. The sums over the Fermi surface are at 300 K, without spin–orbit coupling. The plasma frequency is Drude's, unscreened. All electrons are taken to have one mean free path λ, which isn't calculated. Correlations that make electrons heavier are left out."], "values": {"plasma_frequency_eV": 3.43, "rms_fermi_velocity_1e5_m_per_s": 4.22, "resistivity_times_mean_free_path_1e-16_ohm_m2": 18.9, "lowest_plasma_frequency_eV": 1.93, "highest_plasma_frequency_eV": 4.2, "resistivity_times_mean_free_path_along_best_axis_1e-16_ohm_m2": 12.8, "resistivity_times_mean_free_path_along_worst_axis_1e-16_ohm_m2": 55.5}, "structure": {"cell": {"a": 4.81, "b": 4.762, "c": 10.533, "beta": 91.28}, "sites": [["Ba", "2e", 0.2435, 0.25, 0.2423], ["Rh", "2e", 0.2596, 0.25, 0.6349], ["Rh", "2e", 0.796, 0.25, 0.0042], ["Bi", "2e", 0.7522, 0.25, 0.5004], ["Sb", "2e", 0.277, 0.25, 0.8869]], "relaxed_in": "r²SCAN", "starting_structure": "a calculated one from the Open Quantum Materials Database"}, "ground_state": {"method": "r²SCAN", "program": "dft", "energy_above_hull_meV_per_atom": 26, "magnetic_order": "none"}, "notes_on_the_results": {"notes": ["The plasma frequency is 4.20 eV along b, 3.71 along a and 1.93 normal to the ab plane, with a root mean square of 3.43. On their own k-mesh, these sums have 0.61 states per eV and atom at the Fermi level.", "The resistivity times λ is 12.8 × 10⁻¹⁶ Ω m² along b, 16.0 along a and 55.5 normal to the ab plane, with a harmonic mean of 18.9."]}, "run_times": {"this_property": ["r²SCAN single point with band energies, 8 runs (10 atoms, 196 k-points): from 14 s (bands at 246 k-points) to 34 s (bands at 860 k-points) on 16 vCPUs (AMD EPYC), summing to 3.1 min.", "BoltzTraP2, band interpolation and Boltzmann transport, 4 runs (10 atoms, 8 bands): from 4 s (246 irreducible k-points) to 16 s (1,720 irreducible k-points) on 4 vCPUs (Intel Xeon), summing to 31 s.", "Together these used 51 vCPU-minutes."]}}